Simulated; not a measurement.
{"formula": "CsGeH3", "space_group": "Pnma", "property": "electric field gradients and quadrupole couplings", "method": {"name": "r²SCAN", "program": "dft", "known_error": "In our tests on 74 crystals, 83 quadrupole couplings of various elements lay typically 10% from the measured ones, and within 25% four times in five, though small ones can be far off."}, "notes": ["The gradients are for atoms at rest. Vzz is the tensor's principal value of largest size. A coupling is the size of eQVzz/h, for the isotope's tabulated quadrupole moment Q (Stone, IAEA, INDC(NDS)-0833, 2021). A site's number counts its element's sites in the structure's order.", "Our tests had no ²H.", "The remaining notes are on the crystal's structure and ground state.", "The gap in r²SCAN is typically 20 to 30% too narrow, by our tests."], "structure": {"cell": {"a": 9.658, "b": 5.963, "c": 7.529}, "sites": [["Cs", "4c", 0.1934, 0.25, 0.1575], ["Ge", "4c", 0.0459, 0.25, 0.6547], ["H", "4c", 0.3828, 0.25, 0.8112], ["H", "8d", 0.0696, 0.0574, 0.8002]], "relaxed_in": "r²SCAN", "starting_structure": "a guess, made by putting other elements into another crystal's structure, and relaxing or resizing it with learned potentials"}, "values": {"sites": {"Cs": {"Vzz_1e21_V_per_m2": -0.98, "asymmetry": 0.2, "Vzz_axis": "towards a neighbouring H", "isotope": "133Cs", "quadrupole_coupling_size_MHz": 0.081, "highest_NQR_line_MHz": 0.017}, "Ge": {"Vzz_1e21_V_per_m2": -14.5, "asymmetry": 0.09, "isotope": "73Ge", "quadrupole_coupling_size_MHz": 68.5, "highest_NQR_line_MHz": 11.4}, "H1": {"Vzz_1e21_V_per_m2": 1.05, "asymmetry": 0.09, "isotope": "2H", "quadrupole_coupling_size_MHz": 0.072, "highest_NQR_line_MHz": 0.056}, "H2": {"Vzz_1e21_V_per_m2": 1.02, "asymmetry": 0.08, "isotope": "2H", "quadrupole_coupling_size_MHz": 0.07, "highest_NQR_line_MHz": 0.054}}}, "ground_state": {"method": "r²SCAN", "program": "dft", "energy_above_hull_meV_per_atom": 0, "magnetic_order": "none"}, "run_times": {"this_property": ["r²SCAN single point with electric field gradients (20 atoms, 90 k-points): 19 s on 4 vCPUs (Intel Xeon)."]}}